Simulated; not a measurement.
{"formula": "Mg3Fe2O7", "space_group": "Cmc2_1", "property": "piezoelectric response", "method": {"name": "r²SCAN+U (U = 2.5 eV on Fe), from the Berry phases and stresses of strained cells, the Born charges and the vibrations at Γ, at 0 K, with those charges from Berry phases, and with the electronic permittivity in HSE06, in its magnetic order and averaged over that order's domains", "program": "dft", "known_error": "In our tests of r²SCAN on three crystals like wurtzite, d₃₃ was 2 to 20% from the measured one, and a soft crystal's coefficients, or those whose electrons' and atoms' parts largely cancel, can be much further off; none of those tests was on a magnet."}, "notes": ["Perturbation theory here doesn't take r²SCAN with spin, so the electronic permittivity, on which k² and g rest in part, is HSE06's. In our tests HSE06's electronic permittivity was 5% below the measured one in MnO, and 7 to 25% below PBEsol+U's in four oxides.", "The coefficients are the independent ones of one structural domain, in Voigt's notation, with x along a and y in the plane of a and b. e is for a held strain, and d for a free crystal. Both change sign in the inverted crystal.", "The remaining notes are on the crystal's structure and ground state.", "In our tests on oxides, the gap in r²SCAN with a U missed measured ones by 0.5 eV on average, and was about as often too wide as too narrow.", "r²SCAN+U can choose the wrong magnetic order, or give one to a crystal that really has none."], "structure": {"cell": {"a": 17.212, "b": 5.037, "c": 5.397}, "sites": [["Mg", "4a", 0, 0.2392, 0], ["Mg", "8b", 0.1912, 0.2436, 0.1574], ["Fe", "8b", 0.1047, 0.248, 0.579], ["O", "4a", 0, 0.378, 0.6278], ["O", "8b", 0.0783, 0.0613, 0.2384], ["O", "8b", 0.1324, 0.4535, 0.8868], ["O", "8b", 0.2056, 0.129, 0.528]], "relaxed_in": "r²SCAN+U (U = 2.5 eV on Fe)", "starting_structure": "a calculated one from the Alexandria database"}, "values": {"largest_longitudinal_e_C_per_m2": 1.4, "largest_longitudinal_d_pC_per_N": 7.7, "largest_shear_d_pC_per_N": 14.8, "size_of_hydrostatic_d_pC_per_N": 2.5, "largest_longitudinal_g_mV_m_per_N": 36.0, "largest_thickness_coupling_k2_percent": 3.6, "largest_shear_thickness_coupling_k2_percent": 5.5, "largest_clamped_film_e31f_C_per_m2": 1.01, "largest_harvesting_figure_GPa": 5.3, "e_C_per_m2": {"e15": 0.56, "e24": 0.94, "e31": -0.43, "e32": 0.19, "e33": 1.4}, "d_pC_per_N": {"d15": 7.9, "d24": 14.8, "d31": -4.2, "d32": -0.1, "d33": 6.8}, "elastic_constants_GPa": {"C11": 287, "C12": 93.7, "C13": 116, "C22": 280, "C23": 88.8, "C33": 279, "C44": 63.7, "C55": 70.5, "C66": 80.5}}, "ground_state": {"method": "r²SCAN+U", "program": "dft", "energy_above_hull_meV_per_atom": 103, "magnetic_order": "antiferromagnetic"}, "notes_on_the_results": {"notes": ["The longitudinal e is largest in size along c, at +1.40 C/m². Of that, +0.50 comes from the electrons with the atoms held, and +0.90 from the atoms' shifts.", "A plate's most nearly longitudinal thickness vibration has a coupling k² of up to 3.6%, with the plate's normal along (x, y, z) = (0.00, 0.29, 0.96). Along it, the static permittivity with the cell held is 21.6, and the stiffness against stretching is 269 GPa. A shear thickness vibration's k² is up to 5.5%, with the normal along b. Its motion is along (x, y, z) = (0.00, 0.00, 1.00), with an e of 0.94 C/m² in size and a stiffness at zero field of 63.7 GPa. The static permittivity along that normal is 27.0.", "In a film that its substrate holds in the plane, the transverse coefficient e₃₁,f, which is the charge on its faces for a stretch in the plane, is up to 1.01 C/m² in size, with the film's normal along c. With that normal, e₃₁,f is −1.01 C/m² for a stretch along (x, y, z) = (1.00, 0.00, 0.00), against −0.26 for one across that. Of the −1.01, −0.59 comes from the electrons with the atoms held, and −0.42 from the atoms' shifts, to which the vibration at 381 cm⁻¹ (44% Mg, 38% O and 18% Fe, by kinetic energy) gives −0.34. The harvesting figure e₃₁,f²/ε is up to 5.3 GPa, with the normal along c, where the film's relative permittivity is 21.9.", "In size, the largest longitudinal d is 7.7 pC/N, along (x, y, z) = (0.00, 0.62, 0.79). The largest voltage coefficient g of a plate with electrodes on its faces, which is d over the free crystal's permittivity, both along its normal, is 36.0 mV m/N, along (x, y, z) = (0.00, 0.48, 0.87). The largest shear coefficient of any cut is 14.8 pC/N in size, with the field along b, and the shear in a plane that contains the field. The hydrostatic coefficient, which is the polarisation that an equal pressure on all sides gives, is 2.5 pC/N in size. For a field along the polar axis, in whichever sense gives the larger result, the least of the three principal strain coefficients is −4.2 pC/N.", "For comparison, the crystal was relaxed again and calculated wholly in PBEsol, with a U of 3.5 eV on Fe. Its volume there is 0.1% smaller. Its gap on the k-mesh is then 0.54 eV. That gives a largest longitudinal e of 1.17 C/m² and d of 7.6 pC/N. That relaxation, and any run in PBEsol with phonons or Berry phases, count in this record's times, but not in its values."]}, "run_times": {"this_property": ["r²SCAN+U finite-difference Γ-point phonons with their ground state (48 atoms, 96 k-points, spin-polarised): 2.7 h on 16 vCPUs (Intel Xeon).", "r²SCAN+U single point with Berry-phase polarisation, 82 runs (48 atoms, spin-polarised): from 45 s to 7.2 min (both of those: 140 k-points) on 16 vCPUs, summing to 4.8 h.", "HSE06 single point (48 atoms, 24 k-points, spin-polarised): 24 min on 16 vCPUs (AMD EPYC).", "HSE06 DFPT permittivity and Born charges with their ground state (48 atoms, 24 k-points, further k-points of its own for the field's response, spin-polarised): 39 min on 32 vCPUs (Intel Xeon).", "PBEsol+U single point, 3 runs (48 atoms, spin-polarised): from 50 s (24 k-points) to 2.0 min (96 k-points) on 4 vCPUs, summing to 4.3 min.", "PBEsol+U single point (48 atoms, 96 k-points, spin-polarised): 59 s on 16 vCPUs (AMD EPYC).", "PBEsol+U search for the lowest filling of the orbitals (48 atoms, 9 k-points, spin-polarised, light settings): 79 s on 4 vCPUs (AMD EPYC 7R43).", "PBEsol+U relaxation (48 atoms, 36 k-points, spin-polarised, 7 steps): 63 s on 16 vCPUs (AMD EPYC).", "PBEsol+U single point with band energies, 3 runs (48 atoms, 96 k-points, spin-polarised): from 61 s (bands at 11 k-points) to 1.9 min (bands at 112 k-points) on 16 vCPUs, summing to 4.2 min.", "PBEsol+U DFPT Γ-point phonons, permittivity and Born charges with their ground state (48 atoms, 96 k-points, further k-points of its own for the field's response, spin-polarised): 24 min on 16 vCPUs (AMD EPYC).", "PBEsol+U single point with Berry-phase polarisation, 9 runs (48 atoms, 225 k-points, spin-polarised): 63 s to 4.7 min each on 16 vCPUs, summing to 22 min.", "Together these used 160 vCPU-hours."]}}